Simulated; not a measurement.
{"formula": "Al5C3N", "space_group": "P6_3/mmc", "property": "dielectric response", "method": {"name": "r²SCAN perturbation theory, at 0 K", "program": "dft", "known_error": "In our tests against measurements, in r²SCAN, electronic permittivities of main-group and closed-shell compounds were typically 4% too high (65 crystals), and static ones under 20 were 4% off (85, mostly measured at room temperature)."}, "notes": ["The indices and the reflectance, at normal incidence, hold well below the gap and above the vibrations, and the polarisability is by Clausius and Mossotti's relation. A single permittivity is a mean over directions, and the single index and the reflectance follow from the mean electronic permittivity. The principal indices are listed lowest first, and the birefringence is their spread.", "Tensors have x along a and y in the plane of a and b, and a Born tensor is that of the atom at its site's listed position, with a row for each direction of the field. An element's sites are numbered in the structure's order.", "The listed frequencies are harmonic, at Γ and transverse, with each degenerate set given once. Stability away from Γ wasn't calculated.", "The remaining notes are on the crystal's structure and ground state.", "A measured crystal that otherwise matches it is reported with a distortion to a lower symmetry, which the calculated one lacks.", "The gap in r²SCAN is typically 20 to 30% too narrow, by our tests."], "caution": "Some of these results are doubtful; see the notes after them.", "structure": {"cell": {"a": 3.328, "c": 20.805}, "sites": [["Al", "2c", "1/3", "2/3", 0.25], ["Al", "4e", 0, 0, 0.1541], ["Al", "4f", "1/3", "2/3", 0.0479], ["C", "2a", 0, 0, 0], ["C", "4f", "1/3", "2/3", 0.1401], ["N", "2b", 0, 0, 0.25]], "relaxed_in": "r²SCAN", "starting_structure": "a calculated one from the Alexandria database"}, "values": {"static_permittivity": 17.4, "electronic_permittivity": 6.52, "ionic_permittivity": 10.9, "refractive_index": 2.55, "principal_refractive_indices": [2.507, 2.507, 2.643], "birefringence": 0.136, "reflectance_below_the_gap": 0.191, "electronic_polarisability_Å3_per_formula_unit": 15.4, "static_permittivity_tensor": [[13.6, 0, 0], [0, 13.6, 0], [0, 0, 25.0]], "electronic_permittivity_tensor": [[6.28, 0, 0], [0, 6.28, 0], [0, 0, 6.99]], "born_charges_e": [{"site": "Al1", "mean": 3.0, "tensor": [[2.35, 0, 0], [0, 2.35, 0], [0, 0, 4.31]]}, {"site": "Al2", "mean": 2.43, "tensor": [[2.42, 0, 0], [0, 2.42, 0], [0, 0, 2.45]]}, {"site": "Al3", "mean": 2.47, "tensor": [[2.51, 0, 0], [0, 2.51, 0], [0, 0, 2.39]]}, {"site": "C1", "mean": -3.57, "tensor": [[-3.91, 0, 0], [0, -3.91, 0], [0, 0, -2.89]]}, {"site": "C2", "mean": -3.03, "tensor": [[-2.85, 0, 0], [0, -2.85, 0], [0, 0, -3.39]]}, {"site": "N", "mean": -3.18, "tensor": [[-2.6, 0, 0], [0, -2.6, 0], [0, 0, -4.33]]}], "infrared_active_frequencies_cm-1": [168, 226, 300, 389, 433, 531, 647, 659, 759, 806], "permittivity_that_each_adds": [0.33, 3.7, 0.01, 0.0, 3.03, 1.84, 0.5, 0.42, 1.04, 0.03], "other_optical_frequencies_cm-1": [91, 112, 165, 166, 204, 228, 279, 288, 304, 317, 355, 408, 433, 508, 520, 619, 647, 758, 758, 760, 786, 848, 859, 860], "highest_polar_longitudinal_frequency_cm-1": 893}, "measured": ["Measured on Al5C3N (P63mc): highest zone-centre phonon 855 cm⁻¹ (powder, Raman backscattering)."], "ground_state": {"method": "r²SCAN", "program": "dft", "energy_above_hull_meV_per_atom": 47, "magnetic_order": "none"}, "notes_on_the_results": {"notes": ["The k-mesh may be coarse for the vibrations. It wasn't refined further, since a small error in their forces would change the static permittivity by under 4%.", "Of the 10.9 that the ions add to the mean permittivity, 3.70 comes from the vibration at 226 cm⁻¹ (kinetic energy 74% Al and 25% C), 3.03 from that at 433 cm⁻¹ (83% C and 17% Al) and 1.84 from that at 531 cm⁻¹ (34% Al, 33% C and 33% N). The lowest vibration that adds 0.1 or more is at 168 cm⁻¹ (78% Al and 15% C), and adds 0.33. The polar vibrations' mean frequency, weighted by what each adds and taken over inverse squares, is 313 cm⁻¹.", "The lowest optical vibration's kinetic energy is 70% Al, 18% C and 12% N, and the highest one's 71% C and 28% Al.", "The structure's symmetry forbids piezoelectricity."]}, "run_times": {"this_property": ["r²SCAN DFPT Γ-point phonons, permittivity and Born charges with their ground state (18 atoms, 128 k-points, further k-points of its own for the field's response): 26 s on 16 vCPUs (AMD EPYC)."]}}